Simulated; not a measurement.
{"formula": "Mo3N2", "space_group": "R-3m", "property": "relaxed structure and formation energy", "method": {"name": "r²SCAN", "program": "dft", "known_error": "On compounds other than oxides and halides in our tests, it missed measured formation enthalpies by 0.06 eV per atom and volumes by 1.6% on average. Its competing phases and elements may have used any of our builds. Put on one zero, their energies agreed within 0.13 meV per atom in nine of ten, but about one magnetic run in fifty ended in another state."}, "notes": ["A learned potential took the relaxation's first steps, and DFT finished it. No distortion of lower symmetry was looked for, except any that an order of spins or orbitals brings, so the crystal may be unstable against one.", "The hull is built from a list of measured and predicted phases of these elements, in the same method. Most of those were relaxed by a learned potential and then loosely by DFT, which in a few left the potential's cell as it was.", "In our tests the cohesive energies of 22 transition metals missed by 0.4 eV per atom on average, and a compound carries its elements' errors in proportion.", "The states at the Fermi level are averaged over about 0.1 eV.", "A label such as Mo1 counts that element's sites, in the structure's order.", "The formation energy is relative to bcc Mo and N₂ molecules."], "structure": {"cell": {"a": 2.851, "c": 23.88}, "sites": [["Mo", "3a", 0, 0, 0], ["Mo", "6c", 0, 0, 0.1178], ["N", "6c", 0, 0, 0.2724]], "relaxed_in": "r²SCAN", "before_relaxation": {"source": "a calculated one from the Open Quantum Materials Database", "space_group": "R-3m", "cell": {"a": 2.867, "c": 23.925}, "sites": [["Mo", "3a", 0, 0, 0], ["Mo", "6c", 0, 0, 0.118], ["N", "6c", 0, 0, 0.2721]]}}, "values": {"formation_energy_eV_per_atom": -0.421, "energy_above_hull_meV_per_atom": 15, "cohesive_energy_eV_per_atom": 5.71, "band_gap_eV": 0.0, "states_at_fermi_level_per_eV_per_atom": 0.51, "unenhanced_sommerfeld_coefficient_mJ_per_K2_per_mol_of_atoms": 1.2, "density_g_per_cm3": 9.36, "volume_Å3_per_atom": 11.2, "magnetic_order": "none", "dimensions_of_bonding": 3, "is_polar": false, "nearest_neighbours_Å": {"Mo–N": 2.13}, "neighbours": {"Mo1": "6 N at 2.20 Å and 8 Mo (2 at 2.81 and 6 at 2.85 Å) [MoN₆ octahedron, angles 81 to 99°]", "Mo2": "3 N at 2.13 Å and 10 Mo (1 at 2.81, 6 at 2.85 and 3 at 2.86 Å)", "N": "6 Mo (3 at 2.13 and 3 at 2.20 Å)"}, "lowest_mixture_of_other_formulas": [{"formula": "Mo5N6", "space_group": "P6_3/mcm", "share_of_atoms": 0.733, "formation_energy_eV_per_atom": -0.595, "structure_is_by_analogy": true}, {"formula": "Mo", "share_of_atoms": 0.267}], "energy_above_that_mixture_meV_per_atom": 15}, "notes_on_the_results": {"notes": ["Through its 6 N, Mo1 shares faces with 2 Mo, edges with 6 Mo, and corners with 12 Mo (Mo–N–Mo 135°). Through its 3 N, Mo2 shares a face with 1 Mo, and corners with 12 Mo (Mo–N–Mo 84 to 135°).", "Another structure of this formula, one built by analogy in space group I4/mmm, lies 70 meV per atom above the crystal.", "The relaxed crystal is itself among the listed phases, one from OQMD.", "No lower state came from starting with parallel spins."]}, "run_times": {"relaxation_and_ground_state": ["The learned potential PET-MAD, first guess at the structure, which DFT may not use (5 atoms): 10 s on 4 vCPUs (AMD EPYC).", "r²SCAN single point, 5 runs (5 atoms): from 4 s (2,000 k-points) to 6 s (675 k-points, spin-polarised, light settings) on 4 vCPUs, summing to 26 s.", "r²SCAN relaxation, 2 runs (5 atoms): 8 s (784 k-points, 6 steps) and 21 s (2,000 k-points, 5 steps) on 4 vCPUs (Intel Xeon).", "r²SCAN single point with band energies (5 atoms, 784 k-points, bands at 438 k-points): 7 s on 4 vCPUs (AMD EPYC 9R45).", "Together these used 4.8 vCPU-minutes."]}}